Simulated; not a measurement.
{"formula": "Ir2S3", "space_group": "Pbcn", "property": "lattice thermal conductivity", "of": {"temperature_K": 600}, "method": {"name": "the phonons' Boltzmann equation with three-phonon, four-phonon and isotope scattering, and wave-like tunnelling between branches, on forces from r²SCAN", "program": "The DFT code, phono3py 4.13 and FourPhonon 1.3, with our own scripts for the force constants", "known_error": "In our test of r²SCAN near 300 K on 44 crystals that are bonded in three dimensions, it lay typically 13% above single crystals' measured values and 50% above polycrystals', and one in ten was off by a factor of 2."}, "notes": ["The conductivity is a mean over directions, for the perfect lattice as it is at 0 K, whether or not that survives to this temperature.", "The force constants were fitted to the forces in 70 randomly displaced supercells, with Born charges found by perturbation theory with r²SCAN.", "The strongest bonds set the cubic forces' share, which says little of a loosely held atom.", "The carriers' medians are weighted by the heat that each mode carries, and that of the free path needn't be the product of the other two. These medians follow whichever modes still carry the heat, so more scattering can raise them.", "Branches are counted from the lowest at each wavevector.", "The phonons' mesh has 315 wavevectors, and a listed mode's share of the heat is that of all its equivalent wavevectors together. The modes nearest Γ also stand for the longer waves that the mesh misses, so their shares, and those of the lowest frequencies, depend on the mesh.", "Tunnelling between branches is in the conductivity, and is left out of the shares of the heat and of the medians.", "The grains' walls are taken to scatter every phonon. The values by axis within one grain have the bulk crystal's tunnelling.", "An element's sites are numbered in the order in which the structure lists them.", "Wavevectors q are in the reciprocal axes of the conventional cell.", "The values leave out spin–orbit coupling."], "values": {"conductivity_W_per_m_K": 12, "conductivity_by_axis_W_per_m_K": {"a": 9.9, "b": 14, "c": 13}, "isotopically_pure_conductivity_W_per_m_K": 12, "conductivity_in_100_nm_grains_W_per_m_K": 7.5, "conductivity_by_axis_within_one_100_nm_grain_W_per_m_K": {"a": 6.0, "b": 8.2, "c": 8.2}, "frequency_below_which_heat_is_carried_in_100_nm_grains_cm-1": {"50%": 92, "90%": 149}, "percent_of_heat_by_the_lowest_three_branches_in_100_nm_grains": 58, "lattice_thermal_diffusivity_mm2_per_s": 4.9, "isochoric_heat_capacity_MJ_per_m3_K": 2.51, "heat_carriers": {"median_free_path_nm": 54, "median_speed_km_per_s": 2.9, "median_lifetime_ps": 20, "percent_of_heat_capacity_that_carries_half_the_heat": 1.9}, "frequency_below_which_heat_is_carried_cm-1": {"50%": 82, "90%": 131}, "percent_of_heat_by_frequency_cm-1": {"0 to 40": 14, "40 to 60": 16, "60 to 80": 19, "80 to 100": 21, "100 to 120": 16, "120 to 140": 5, "140 to 160": 4, "over 160": 4}, "percent_of_heat_by_branch": {"1": 23, "2": 19, "3": 25, "4": 7, "5": 7, "6": 2, "7 to 60": 16}, "modes_that_carry_the_most_heat": [{"branch": 3, "at": "q = (1/5, 1/9, 1/7)", "equivalent_wavevectors": 8, "frequency_cm-1": 69, "speed_km_per_s": 5.0, "lifetime_ps": 24, "percent_of_heat": 2.4}, {"branch": 3, "at": "q = (0, 1/9, 0)", "equivalent_wavevectors": 2, "frequency_cm-1": 35, "speed_km_per_s": 5.6, "lifetime_ps": 64, "percent_of_heat": 2.0}, {"branch": 3, "at": "q = (1/5, 1/9, 0)", "equivalent_wavevectors": 4, "frequency_cm-1": 55, "speed_km_per_s": 5.2, "lifetime_ps": 33, "percent_of_heat": 1.9}, {"branch": 1, "at": "q = (1/5, 1/9, 1/7)", "equivalent_wavevectors": 8, "frequency_cm-1": 39, "speed_km_per_s": 3.1, "lifetime_ps": 44, "percent_of_heat": 1.7}, {"branch": 3, "at": "q = (0, 0, 1/7)", "equivalent_wavevectors": 2, "frequency_cm-1": 43, "speed_km_per_s": 5.4, "lifetime_ps": 40, "percent_of_heat": 1.6}, {"branch": 3, "at": "q = (1/5, 0, 1/7)", "equivalent_wavevectors": 4, "frequency_cm-1": 59, "speed_km_per_s": 4.9, "lifetime_ps": 28, "percent_of_heat": 1.5}, {"branch": 3, "at": "q = (1/5, 2/9, 0)", "equivalent_wavevectors": 4, "frequency_cm-1": 79, "speed_km_per_s": 4.8, "lifetime_ps": 37, "percent_of_heat": 1.5}, {"branch": 2, "at": "q = (0, 1/9, 1/7)", "equivalent_wavevectors": 4, "frequency_cm-1": 30, "speed_km_per_s": 3.1, "lifetime_ps": 68, "percent_of_heat": 1.4}], "heat_capacity_weighted_anharmonic_linewidth_percent_of_frequency": 0.66, "cubic_forces_at_classical_thermal_displacements_percent_of_harmonic": 14, "four_phonon_percent_of_heat_carrying_phonons_scattering": 6, "tunnelling_percent_of_conductivity": 2}, "structure": {"cell": {"a": 8.502, "b": 6.027, "c": 6.167}, "sites": [["Ir", "8d", 0.1078, 0.2493, 0.0297], ["S", "4c", 0, 0.5452, 0.25], ["S", "8d", 0.1502, 0.1093, 0.391]], "relaxed_in": "r²SCAN", "starting_structure": "a calculated one from the Materials Project"}, "ground_state": {"method": "r²SCAN", "program": "dft", "energy_above_hull_meV_per_atom": 0, "magnetic_order": "none"}, "notes_on_the_results": {"notes": ["The conductivity would be 7% higher without four-phonon scattering, and unchanged in the relaxation-time approximation.", "Our own correction for the longest sound waves, which phono3py's mesh samples poorly, gives 9% of the conductivity.", "By the fitted force constants, the lowest optical mode at Γ is 92 cm⁻¹, moving the atoms mostly along c, with 85% of its kinetic energy on Ir and 15% on S; and the lowest mode of the waves that double the cell, at q = (1/2, 0, 0), is 56 cm⁻¹, moving the atoms mostly along c, with 81% of its kinetic energy on Ir and 19% on S (12% on S2).", "A separate calculation of its harmonic spectrum, by frozen waves, found no imaginary mode at its own wavevectors.", "The remaining notes are on the crystal's structure and ground state.", "At its size, the gap in r²SCAN is typically 20 to 40% too narrow, by our tests, and can be under half the real one."]}, "run_times": {"this_property": ["Drawing of randomly displaced supercells: 2 s on 4 vCPUs (AMD EPYC).", "r²SCAN single point, 74 runs: from 11 s (60 atoms, 6 k-points) to 58 s (100 atoms, 2×2×2 k-mesh) on 16 vCPUs, summing to 30 min.", "r²SCAN DFPT permittivity and Born charges with their ground state (20 atoms, 72 k-points, further k-points of its own for the field's response): 71 s on 16 vCPUs (AMD EPYC).", "phono3py and FourPhonon, phonon Boltzmann transport with three-phonon scattering and randomly sampled four-phonon processes, after a fit of force constants to given forces (20 atoms, 315 three-phonon q-points): 6.2 min on 16 vCPUs (AMD EPYC).", "Together these used 9.9 vCPU-hours."]}}